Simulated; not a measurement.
{"formula": "KHg2RhF8", "space_group": "P2/m", "property": "band gap", "method": {"name": "HSE06, without phonons or spin–orbit coupling, but for the values that name the coupling", "program": "dft", "known_error": "In our tests on 13 compounds of Ru, Rh or Os without moments, to which it gave under 2.3 eV, HSE06's gap was always wider than the measured one, by 0.35 eV on average."}, "notes": ["If this gap lies between the filled and the empty d levels of Rh, excitations within that shell can absorb light far below it.", "The change that spin–orbit coupling makes to the gap is from HSE06 made self-consistent with it.", "Coordinates of k are in the reciprocal axes of the conventional cell."], "values": {"band_gap_eV": 2.58, "gap_type": "indirect, but nearly direct", "valence_top_at": "zone-boundary point k = (0, 0.5, 0)", "conduction_bottom_at": "Γ", "least_direct_gap_eV": 2.6, "least_direct_gap_at": "Γ", "band_gap_with_spin_orbit_eV": 2.53, "least_direct_gap_with_spin_orbit_eV": 2.55}, "structure": {"cell": {"a": 4.339, "b": 7.461, "c": 5.439, "beta": 102.7}, "sites": [["K", "1a", 0, 0, 0], ["Hg", "2l", 0.5, 0.2504, 0.5], ["Rh", "1b", 0, 0.5, 0], ["F", "2m", 0.4321, 0, 0.7212], ["F", "2n", 0.4256, 0.5, 0.2242], ["F", "4o", 0.0483, 0.305, 0.7628]], "relaxed_in": "r²SCAN", "starting_structure": "a calculated one from the Alexandria database"}, "ground_state": {"method": "r²SCAN", "program": "dft", "energy_above_hull_meV_per_atom": 42, "band_gap_eV": 1.07, "band_gap_with_spin_orbit_eV": 1.03, "magnetic_order": "none"}, "run_times": {"this_property": ["HSE06 single point with band energies (12 atoms, 90 k-points, bands at 6 k-points): 31 s on 16 vCPUs (Intel Xeon).", "HSE06 single point (12 atoms, 24 k-points): 9 s on 16 vCPUs (Intel Xeon).", "HSE06+SOC single point (12 atoms, 24 k-points): 95 s on 16 vCPUs (Intel Xeon).", "Together these used 36 vCPU-minutes."]}}